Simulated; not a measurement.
{"formula": "VCoB2", "space_group": "Pnma", "property": "electric field gradients and quadrupole couplings", "method": {"name": "r²SCAN", "program": "dft", "known_error": "In our tests on 74 crystals, 83 quadrupole couplings of various elements lay typically 10% from the measured ones, and within 25% four times in five, though small ones can be far off."}, "notes": ["The gradients are for atoms at rest. Vzz is the tensor's principal value of largest size. A coupling is the size of eQVzz/h, for the isotope's tabulated quadrupole moment Q (Stone, IAEA, INDC(NDS)-0833, 2021). A site's number counts its element's sites in the structure's order.", "The remaining notes are on the crystal's structure and ground state.", "r²SCAN puts the magnetic metals Cr, Fe and Co too low in energy beside many of their compounds, so one that has been made can seem unstable, most of all where that element is among its competing phases."], "caution": "Some of these results are doubtful; see the notes after them.", "structure": {"cell": {"a": 5.733, "b": 3.027, "c": 7.822}, "sites": [["V", "4c", 0.1331, 0.25, 0.1283], ["Co", "4c", 0.487, 0.25, 0.8845], ["B", "4c", 0.1529, 0.25, 0.8325], ["B", "4c", 0.2413, 0.25, 0.4256]], "relaxed_in": "r²SCAN", "starting_structure": "a calculated one from the Alexandria database"}, "values": {"sites": {"V": {"Vzz_1e21_V_per_m2": 2.12, "asymmetry": 0.25, "isotope": "51V", "quadrupole_coupling_size_MHz": 2.66, "highest_NQR_line_MHz": 0.567}, "Co": {"Vzz_1e21_V_per_m2": 2.02, "asymmetry": 0.17, "isotope": "59Co", "quadrupole_coupling_size_MHz": 20.5, "highest_NQR_line_MHz": 4.39}, "B1": {"Vzz_1e21_V_per_m2": -0.65, "asymmetry": 0.64, "Vzz_axis": "at 60° to its shortest bond (to B)", "isotope": "11B", "quadrupole_coupling_size_MHz": 0.637, "highest_NQR_line_MHz": 0.339}, "B2": {"Vzz_1e21_V_per_m2": 0.42, "asymmetry": 0.37, "Vzz_axis": "at 75° to its shortest bond (to B)", "isotope": "11B", "quadrupole_coupling_size_MHz": 0.416, "highest_NQR_line_MHz": 0.213}}}, "ground_state": {"method": "r²SCAN", "program": "dft", "energy_above_hull_meV_per_atom": 111, "magnetic_order": "none"}, "notes_on_the_results": {"notes": ["By Löwdin's projections, B1's p orbital along the axis of Vzz holds 0.97 electrons, and the two across it 0.89 each on average; B2's p orbital along the axis of Vzz holds 0.92 electrons, and the two across it 0.92 each on average. These counts move charge from anions to cations, so they compare only between sites with like neighbours, and to about 0.03 electron. In our tests an imbalance of under 0.2 electron followed the gradient poorly.", "At V and Co, a coarser mesh of k-points may change the gradient by up to a quarter, or by 0.04 × 10²¹ V/m² where it is small."]}, "run_times": {"this_property": ["r²SCAN single point with electric field gradients, 2 runs (16 atoms): 11 s (650 k-points) and 27 s (1,344 k-points) on 16 vCPUs.", "r²SCAN single point (16 atoms, 650 k-points): 29 s on 16 vCPUs (Intel Xeon).", "Together these used 18 vCPU-minutes."]}}